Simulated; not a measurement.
{"defect": "interstitial O", "place": "0.8 Å into the amorphous SiO₂ from interface 2, orthorhombic Hf₀.₅Zr₀.₅O₂(100) over amorphous SiO₂", "stack": "orthorhombic Hf₀.₅Zr₀.₅O₂(100) on amorphous SiO₂", "series": ["interstitial O in a stack of orthorhombic Hf₀.₅Zr₀.₅O₂(100) on amorphous SiO₂, by its depth at interface 2, orthorhombic Hf₀.₅Zr₀.₅O₂(100) over amorphous SiO₂"], "model": "The clean cell has 261 atoms and is 11.3 × 11.3 Å in the plane. It repeats 13 Å of orthorhombic Hf₀.₅Zr₀.₅O₂ and 13 Å of amorphous SiO₂, with no vacuum. The periodic stack has 13 Å of orthorhombic Hf₀.₅Zr₀.₅O₂(100), at its own lattice, and 13 Å of amorphous SiO₂, with two abrupt interfaces and no hydrogen. The crystal's longest axis is normal to the interfaces, so it is polarised along them, and not across them. The glass was melted and quenched between the crystal's faces, with springs to keep the crystal whole, on the learned potential NEP89, and then annealed on the learned potential PET-MAD, while a restraint kept the layers from polarising along the normal. This one was chosen from 8 that r²SCAN relaxed, by their energies, gaps, built-in fields and odd coordinations. It was made with Hf, of which Zr then replaced half, in an ordered pattern. r²SCAN aged it by keeping whichever of 252 local disturbances lowered it, and relaxed its atoms and its period. It is one model of many possible local structures.", "method": "Plane-wave PAW DFT in our DFT code, with waves that fade out about a cutoff of 510 eV and end at 561, the one k-point (¼, ¼, ¼) and 0.01 eV of Gaussian smearing. The meta-GGA r²SCAN and the screened hybrid HSE06 each relaxed all the atoms, at a fixed lattice. The learned potential PET-MAD, which knows no charge, relaxed 74 starts near this site and proposed 32 forms. Rough neutral single points, and then the relaxed states' orbitals, suggested which charges could be stable with the Fermi level between about -0.4 and 7.0 eV on HSE06's scale below. No charge past ±4 was tried, nor past ±2 in a cell that differs from the clean one only by an O atom or an added H. r²SCAN relaxed the likeliest forms, and some that were built by rule, with the charge +2, +1, 0, −1 or −2. In each charge that it held, it also relaxed any new form among the lowest two that another learned potential found from those forms and 32 or more distortions. That search had two rounds, whose starts and forms are counted together, repeats included. The second had more and other distortions, and handed up to twice as many forms to r²SCAN. HSE06 relaxed the lowest of them and further starts, with the charge +2, +1, 0, −1 or −2. Each charge's lowest state was then solved again, in every functional, with a free spin and a search for lower electronic states. A charge counts only if it stays at the defect. Its periodic images are removed by this study's own solution of Komsa and Pasquarello's model, with a Gaussian charge and a fitted dipole between layers of calculated permittivity, lined up at the far atoms. As a check, HSE06 relaxed each state again in a cell of twice the area, without that search. A layer's band edges are calculated apart, in the same functional on a k-mesh, and lined up by the potential at its inner atoms. They are the bulk material's, and lack a thin layer's confinement, though a monolayer's are those of the lone sheet. A crystal's have r²SCAN's shift from spin–orbit coupling, which nothing else has, and a glass's lie in the tails of its bands. No energy has vibrations or temperature.", "known_errors": "Against 10 measured levels of dangling bonds at Si and SiC under SiO₂, HSE06 was 0.58 eV off on average (28% of the gap). That failed our check, as it did no better between like cases than predicting no change. On Si its +1/0 levels were on average 0.31 eV too low (28%), and its 0/−1 levels 0.13 eV too high (12%). On SiC those of a C adatom over a second-layer C, which may not be the measured centre, were 2.01 eV too high (62%). Against 46 measured levels of main-group defects in bulk crystals, placed in the middle of such stacks' channels, HSE06 gave a value for 43, and was 0.13 eV off on average (7% of the gap). That missed our marks, but beat predicting no change between like cases. Against 24 measured levels of transition metals placed likewise, HSE06 was 0.18 eV off on average (13% of the gap). That passed our check. Against 9 measured levels in insulators, which are less surely assigned, HSE06 gave a value for 7, and was 0.54 eV off on average (8% of the insulator's calculated gap), mostly too low. That missed our marks, but beat predicting no change between like cases. Against 36 measured valence offsets at insulators, HSE06 was 0.73 eV off on average (36% of their size), mostly too low. That missed our marks, but beat predicting no change between like cases. HSE06's isotropic hyperfine couplings were a median of 22% from 9 measured ones. That missed our marks, but beat predicting no change between like cases. A 4×4 k-mesh moved r²SCAN's formation energies of seven defects by up to 0.03 eV (about 1%) in a stack on Si that is 12 Å wide, and a Si vacancy's by 0.18 eV (about 5%) in one of 11 Å. The search for forms had one round unless the method says two, and it can miss a lower one, above all in a glass. After one round, a harder search put some charge over 0.1 eV lower in r²SCAN in 18 of 70 random defects, by 0.55 eV on average (19% of those formation energies) and up to 1.3. After two, a third round did so in 8 of 50 others, by 0.47 eV on average (23% of those formation energies) and up to 1.0. A state with fewer than two unpaired electrons had our DFT code's light search for lower electronic states, and its standard one lowered none of 180 such states. In 139 defects, VASP's r²SCAN levels on the same structures differed by 0.02 eV on average (0.8% of the first layer's HSE06 gap).", "notes": ["In HSE06's charge +2 the defect's rebonding has left Si171 short of a bond, about 6 Å away and 0.7 Å into the amorphous SiO₂ from interface 2, orthorhombic Hf₀.₅Zr₀.₅O₂(100) over amorphous SiO₂. A carrier on such an atom counts as staying at the defect, but the place given and the model of the images don't follow it there. ", "In HSE06's charge +2, +1, 0 and −1 the added atom has displaced one of the stack's own, which leaves O248 as the interstitial. ", "In HSE06's charge −2 the added atom has pushed one of the stack's own over 2 Å away. The place given is the added atom's, and the trap may lie several Å from it.", "In charge −2 it lies 0.4 Å into the orthorhombic Hf₀.₅Zr₀.₅O₂ from interface 2, orthorhombic Hf₀.₅Zr₀.₅O₂(100) over amorphous SiO₂."], "conventions": "Edges, levels and orbitals count from each functional's own valence edge of orthorhombic Hf₀.₅Zr₀.₅O₂, where that layer comes nearest to the defect. A formation energy has the Fermi level there, and exchanges atoms with O₂ molecules. Atoms keep their numbers in the clean stack. The near atoms' places count from the defect's centre, with z across the layers. Each is at its periodic image nearest that, so a bond may cross the cell's edge. An IAO charge is an atom's charge in our DFT code's intrinsic atomic orbitals. A distortion includes any shift of whole layers against each other, which so small a cell can exaggerate.", "band_edges_eV": {"HSE06": {"orthorhombic Hf₀.₅Zr₀.₅O₂": {"valence": 0.0, "conduction": 5.57}, "amorphous SiO₂": {"valence": -0.45, "conduction": 7.02}}, "HISS": {"orthorhombic Hf₀.₅Zr₀.₅O₂": {"valence": 0.0, "conduction": 6.44}, "amorphous SiO₂": {"valence": -0.47, "conduction": 8.07}}, "TASK": {"orthorhombic Hf₀.₅Zr₀.₅O₂": {"valence": 0.0, "conduction": 5.2}, "amorphous SiO₂": {"valence": -0.43, "conduction": 8.06}}, "r²SCAN": {"orthorhombic Hf₀.₅Zr₀.₅O₂": {"valence": 0.0, "conduction": 4.45}, "amorphous SiO₂": {"valence": -0.35, "conduction": 6.02}}, "G₀W₀ from HSE06, in the bulk crystal, on HSE06's scale, with no like correction to the defect's levels": {"known_error": "G₀W₀'s edges aren't shown to be better than the hybrids'. It has no vertex terms or vibrations, its gap of Si is 1.41 eV, or 26% over the 1.12 measured at room temperature, and a start from r²SCAN made seven crystals' gaps 6 to 15% narrower.", "orthorhombic Hf₀.₅Zr₀.₅O₂": {"valence": -0.77, "conduction": 5.62}}}, "lowest held charges as the Fermi level rises through the gap of orthorhombic Hf₀.₅Zr₀.₅O₂": {"HSE06": ["+2", "+1", "0", "−2"], "HISS": ["+2", "+1", "0", "−2"], "TASK": ["+2", "+1", "0", "−2"], "r²SCAN": ["+2", "+1", "0", "−2"]}, "charge_transition_levels": [{"charges": "+2/+1", "eV": {"HSE06": 1.2, "HISS": 1.73, "TASK": 0.28, "r²SCAN": 0.37}, "against orthorhombic Hf₀.₅Zr₀.₅O₂": {"in the gap": ["HSE06", "HISS", "TASK", "r²SCAN"]}, "in_HSE06": {"both_charges_can_be_the_lowest": true, "mass_weighted_distortion_angstrom_root_u": 8.8, "note": "The two charges differ in their bonds, so the distortion and any relaxation energy include that rebonding, which may have a barrier.", "from the edges of orthorhombic Hf₀.₅Zr₀.₅O₂, eV": {"over_valence": 1.2, "under_conduction": 4.36}, "from the edges of amorphous SiO₂, eV": {"over_valence": 1.65, "under_conduction": 5.82}, "eV in a cell of twice the area": 1.21}}, {"charges": "+1/0", "eV": {"HSE06": 1.48, "HISS": 2.03, "TASK": 0.97, "r²SCAN": 0.7}, "against orthorhombic Hf₀.₅Zr₀.₅O₂": {"in the gap": ["HSE06", "HISS", "TASK", "r²SCAN"]}, "in_HSE06": {"both_charges_can_be_the_lowest": true, "mass_weighted_distortion_angstrom_root_u": 5.2, "that without the shift of the whole orthorhombic Hf₀.₅Zr₀.₅O₂ against the rest": 4.7, "note": "The two charges differ in their bonds, so the distortion and any relaxation energy include that rebonding, which may have a barrier.", "from the edges of orthorhombic Hf₀.₅Zr₀.₅O₂, eV": {"over_valence": 1.48, "under_conduction": 4.09}, "from the edges of amorphous SiO₂, eV": {"over_valence": 1.93, "under_conduction": 5.54}, "at the fixed atoms of charge +1": {"vertical_level_eV": 3.95, "relaxation_energy_eV": 2.47}, "eV in a cell of twice the area": 1.49}}, {"charges": "0/−1", "eV": {"HSE06": 3.37, "HISS": 4.04, "TASK": 2.58, "r²SCAN": 2.37}, "against orthorhombic Hf₀.₅Zr₀.₅O₂": {"in the gap": ["HSE06", "HISS", "TASK", "r²SCAN"]}, "in_HSE06": {"both_charges_can_be_the_lowest": false, "mass_weighted_distortion_angstrom_root_u": 5.7, "note": "The two charges differ in their bonds, so the distortion and any relaxation energy include that rebonding, which may have a barrier.", "from the edges of orthorhombic Hf₀.₅Zr₀.₅O₂, eV": {"over_valence": 3.37, "under_conduction": 2.2}, "from the edges of amorphous SiO₂, eV": {"over_valence": 3.82, "under_conduction": 3.66}, "at the fixed atoms of charge −1": {"vertical_level_eV": 0.31, "relaxation_energy_eV": 3.05}, "eV in a cell of twice the area": 3.34}}, {"charges": "0/−2", "eV": {"HSE06": 2.42, "HISS": 3.02, "TASK": 1.69, "r²SCAN": 1.63}, "against orthorhombic Hf₀.₅Zr₀.₅O₂": {"in the gap": ["HSE06", "HISS", "TASK", "r²SCAN"]}, "in_HSE06": {"both_charges_can_be_the_lowest": true, "mass_weighted_distortion_angstrom_root_u": 16.0, "note": "The two charges differ in their bonds, so the distortion and any relaxation energy include that rebonding, which may have a barrier.", "from the edges of orthorhombic Hf₀.₅Zr₀.₅O₂, eV": {"over_valence": 2.42, "under_conduction": 3.15}, "from the edges of amorphous SiO₂, eV": {"over_valence": 2.87, "under_conduction": 4.6}, "eV in a cell of twice the area": 2.38}}, {"charges": "−1/−2", "eV": {"HSE06": 1.47, "HISS": 1.99, "TASK": 0.81, "r²SCAN": 0.88}, "against orthorhombic Hf₀.₅Zr₀.₅O₂": {"in the gap": ["HSE06", "HISS", "TASK", "r²SCAN"]}, "in_HSE06": {"both_charges_can_be_the_lowest": false, "mass_weighted_distortion_angstrom_root_u": 15.8, "note": "The two charges differ in their bonds, so the distortion and any relaxation energy include that rebonding, which may have a barrier.", "from the edges of orthorhombic Hf₀.₅Zr₀.₅O₂, eV": {"over_valence": 1.47, "under_conduction": 4.09}, "from the edges of amorphous SiO₂, eV": {"over_valence": 1.92, "under_conduction": 5.55}, "at the fixed atoms of charge −1": {"vertical_level_eV": 4.87, "relaxation_energy_eV": 3.4}, "eV in a cell of twice the area": 1.43}}], "U = E(q+1) + E(q−1) − 2E(q), in eV, by q": {"+1": {"HSE06": 0.28, "HISS": 0.3, "TASK": 0.69, "r²SCAN": 0.33}, "0": {"HSE06": 1.89, "HISS": 2.02, "TASK": 1.61, "r²SCAN": 1.67}, "−1": {"HSE06": -1.89, "HISS": -2.06, "TASK": -1.77, "r²SCAN": -1.48}}, "charge_states": [{"charge": "+2", "formation_energy_eV": {"HSE06": -2.13, "HISS": -3.24, "r²SCAN": -0.68}, "in_HSE06": {"net_spin_moment_mu_B": 0, "atoms": [{"atom": "O262", "bonds_angstrom": {"Si170": 1.64, "Hf9": 2.061, "Zr4": 2.405}, "bond_angles_degrees": [92.2, 116.2, 148.6], "iao_charge": -0.85}, {"atom": "Zr4", "bonds_angstrom": {"O208": 2.005, "O122": 2.036, "O200": 2.159, "O143": 2.22, "O113": 2.241, "O109": 2.263, "O262": 2.405}, "iao_charge": 1.66, "iao_charge_in_the_clean_stack": 1.66}, {"atom": "O248", "bonds_angstrom": {"O203": 1.394, "O230": 1.413}, "bond_angles_degrees": [106.5], "iao_charge": 0.0, "iao_charge_in_the_clean_stack": -0.85}, {"atom": "Hf9", "bonds_angstrom": {"O123": 2.041, "O262": 2.061, "O112": 2.126, "O91": 2.132, "O102": 2.191, "O188": 2.225, "O139": 2.336}, "iao_charge": 1.61, "iao_charge_in_the_clean_stack": 1.64}, {"atom": "O230", "bonds_angstrom": {"O248": 1.413, "Si153": 1.685}, "bond_angles_degrees": [109.1], "iao_charge": -0.47, "iao_charge_in_the_clean_stack": -0.9}, {"atom": "Hf10", "bonds_angstrom": {"O150": 2.085, "O143": 2.114, "O109": 2.134, "O216": 2.144, "O125": 2.182, "O95": 2.201, "O114": 2.267}, "iao_charge": 1.62, "iao_charge_in_the_clean_stack": 1.65}, {"atom": "O203", "bonds_angstrom": {"O248": 1.394, "Zr5": 2.102}, "bond_angles_degrees": [109.6], "iao_charge": -0.46, "iao_charge_in_the_clean_stack": -0.8}, {"atom": "Si170", "bonds_angstrom": {"O142": 1.597, "O262": 1.64, "O249": 1.644, "O200": 1.648}, "bond_angles_degrees": [93.7, 98.2, 109.3, 111.6, 117.3, 121.4], "iao_charge": 1.75, "iao_charge_in_the_clean_stack": 1.75}], "new_bonds_angstrom": {"Zr4–O262": 2.41, "Zr5–O95": 2.65, "Hf9–O262": 2.06, "Si170–O262": 1.64, "O203–O248": 1.39, "O230–O248": 1.41}, "broken_bonds_angstrom": {"Zr4–O248": 5.13, "Hf9–O230": 3.28, "Hf9–O248": 3.64, "Hf10–O203": 3.21, "Si170–O248": 2.47, "Si171–O203": 2.39}, "largest_move_of_a_host_atom_angstrom": {"within 5 Å": 3.03, "beyond": 0.8}, "localised_orbitals": [{"eV": 0.49, "spin": "both", "filling": 1.0, "share_on_the_near_atoms": 0.62, "largest_shares": {"O248": 0.37, "O203": 0.27, "O230": 0.19}}], "included_correction_for_periodic_images_eV": 0.13, "near_atoms_angstrom": {"O262": [0.01, -0.1, -0.09], "Si170": [-1.34, 0.09, -0.99], "Hf9": [1.25, -1.35, 0.99], "Zr4": [0.03, 2.22, 0.55], "O200": [-1.78, 1.59, -0.44], "O208": [0.91, 2.16, -1.25], "O249": [-2.6, -0.66, -0.24], "O91": [0.63, -0.12, 2.62], "O123": [-0.45, -2.39, 1.46], "O142": [-1.3, 0.04, -2.58], "O188": [2.77, -0.72, -0.5], "O113": [-1.45, 1.51, 2.08], "O248": [-1.1, -2.28, -1.63], "O122": [1.87, 2.08, 1.41], "O230": [0.24, -2.66, -1.84], "Zr5": [-2.38, -2.32, 0.95], "Hf6": [-3.21, 1.05, 1.04], "O112": [2.95, -0.75, 2.11], "O203": [-1.66, -3.24, -0.79], "O139": [2.3, -3.11, -0.12], "O143": [-0.54, 3.98, -0.68], "O102": [1.77, -2.97, 2.37], "O109": [-0.37, 3.82, 2.1], "Si153": [0.34, -4.35, -1.86], "O216": [0.36, -4.92, -0.34], "O125": [-2.74, 4.12, 1.42], "O95": [-1.81, -4.52, 2.33], "Hf10": [-1.06, 5.38, 0.82], "O114": [0.62, -5.32, 2.13], "O150": [-2.82, -5.47, -0.26]}}, "change of HSE06's formation energy in a cell of twice the area, eV": -0.01, "higher_forms_without_the_electronic_search": {"r²SCAN": [{"eV_higher": 0.42, "net_spin_moment_mu_B": 0, "new_bonds_angstrom": {"O136–O262": 1.45, "O208–O262": 1.47}}]}}, {"charge": "+1", "formation_energy_eV": {"HSE06": -0.93, "HISS": -1.52, "r²SCAN": -0.31}, "in_HSE06": {"net_spin_moment_mu_B": 1, "atoms": [{"atom": "O262", "bonds_angstrom": {"Si170": 1.632, "Hf9": 2.067, "Zr4": 2.463}, "bond_angles_degrees": [91.0, 116.0, 150.5], "iao_charge": -0.86}, {"atom": "O248", "bonds_angstrom": {"O230": 1.301, "Zr5": 2.7}, "bond_angles_degrees": [120.5], "iao_charge": -0.16, "iao_charge_in_the_clean_stack": -0.85}, {"atom": "O230", "bonds_angstrom": {"O248": 1.301, "Si153": 1.752}, "bond_angles_degrees": [113.9], "iao_charge": -0.29, "iao_charge_in_the_clean_stack": -0.9}, {"atom": "Zr4", "bonds_angstrom": {"O122": 2.032, "O208": 2.033, "O200": 2.155, "O109": 2.205, "O143": 2.217, "O113": 2.227, "O262": 2.463}, "iao_charge": 1.66, "iao_charge_in_the_clean_stack": 1.66}, {"atom": "Hf9", "bonds_angstrom": {"O123": 2.059, "O262": 2.067, "O91": 2.109, "O102": 2.146, "O112": 2.147, "O188": 2.222, "O139": 2.401}, "iao_charge": 1.6, "iao_charge_in_the_clean_stack": 1.64}, {"atom": "Si170", "bonds_angstrom": {"O142": 1.602, "O262": 1.632, "O249": 1.642, "O200": 1.644}, "bond_angles_degrees": [93.7, 98.9, 110.1, 113.3, 114.5, 121.7], "iao_charge": 1.74, "iao_charge_in_the_clean_stack": 1.75}], "new_bonds_angstrom": {"Zr4–O262": 2.46, "Zr5–O248": 2.7, "Hf9–O262": 2.07, "Si170–O262": 1.63, "O230–O248": 1.3}, "broken_bonds_angstrom": {"Zr4–O248": 5.15, "Hf9–O230": 3.08, "Hf9–O248": 3.55, "Si170–O248": 2.51}, "largest_move_of_a_host_atom_angstrom": {"within 5 Å": 2.98, "beyond": 0.37}, "hirshfeld_spins": {"O248": 0.59, "O230": 0.32}, "hyperfine_couplings_MHz": [{"atom": "O248", "isotope": "O-17", "isotropic": -54.7, "principal_values": [-275.9, 54.6, 57.3]}, {"atom": "O230", "isotope": "O-17", "isotropic": -36.8, "principal_values": [-159.5, 22.4, 26.5]}, {"atom": "O203", "isotope": "O-17", "isotropic": -6.2, "principal_values": [-12.5, -3.0, -2.9]}, {"atom": "Si153", "isotope": "Si-29", "isotropic": 9.5, "principal_values": [8.0, 10.0, 10.6]}], "localised_orbitals": [{"eV": 3.12, "spin": "down", "filling": 0.0, "share_on_the_near_atoms": 0.91, "largest_shares": {"O248": 0.56, "O230": 0.3}}], "included_correction_for_periodic_images_eV": 0.06, "near_atoms_angstrom": {"O262": [-0.03, -0.1, -0.08], "Si170": [-1.36, 0.16, -0.99], "Hf9": [1.19, -1.36, 1.0], "Zr4": [0.02, 2.28, 0.58], "O200": [-1.77, 1.65, -0.43], "O208": [0.91, 2.15, -1.25], "O91": [0.6, -0.15, 2.62], "O249": [-2.66, -0.58, -0.32], "O123": [-0.51, -2.46, 1.37], "O188": [2.72, -0.75, -0.49], "O142": [-1.31, 0.08, -2.59], "O248": [-1.1, -2.27, -1.56], "O113": [-1.44, 1.54, 2.09], "O230": [0.15, -2.63, -1.6], "O122": [1.86, 2.05, 1.41], "Zr5": [-2.44, -2.29, 0.78], "Hf6": [-3.22, 1.07, 1.05], "O112": [2.93, -0.76, 2.11], "O139": [2.28, -3.16, -0.16], "O143": [-0.52, 3.99, -0.72], "O102": [1.72, -2.93, 2.37], "O109": [-0.38, 3.86, 2.06], "Si153": [0.39, -4.36, -1.81]}}, "change of HSE06's formation energy in a cell of twice the area, eV": 0.0, "higher_forms_without_the_electronic_search": {"r²SCAN": [{"eV_higher": 0.32, "net_spin_moment_mu_B": 1, "new_bonds_angstrom": {"Zr3–O262": 2.22, "Hf8–O262": 2.2, "O136–O262": 1.33}, "broken_bonds_angstrom": {"Hf8–O136": 3.12}}, {"eV_higher": 0.48, "net_spin_moment_mu_B": 1, "new_bonds_angstrom": {"Hf8–O262": 2.23, "O136–O262": 1.33}}, {"eV_higher": 0.62, "net_spin_moment_mu_B": 1, "new_bonds_angstrom": {"Hf8–O262": 2.54, "O208–O262": 1.34}}, {"eV_higher": 0.78, "net_spin_moment_mu_B": 1, "new_bonds_angstrom": {"Zr4–O262": 2.48, "Zr5–O248": 2.28, "Hf9–O262": 2.32, "O91–O262": 1.35}, "broken_bonds_angstrom": {"Zr4–O248": 3.56, "Hf9–O91": 3.09, "Hf9–O112": 3.26}}, {"eV_higher": 1.21, "net_spin_moment_mu_B": 1, "new_bonds_angstrom": {"Hf9–O262": 2.37, "O188–O262": 1.33}, "broken_bonds_angstrom": {"Zr2–O188": 3.32, "Hf9–O188": 3.22}}, {"eV_higher": 1.6, "net_spin_moment_mu_B": 1, "new_bonds_angstrom": {"Zr4–O262": 2.1, "Zr13–O262": 2.22, "O122–O262": 1.43}, "broken_bonds_angstrom": {"Zr2–O99": 3.02, "Zr13–O122": 3.19}}]}}, {"charge": "0", "formation_energy_eV": {"HSE06": 0.55, "HISS": 0.51, "r²SCAN": 0.39}, "in_HSE06": {"net_spin_moment_mu_B": 0, "atoms": [{"atom": "O262", "bonds_angstrom": {"Si170": 1.674, "Hf9": 2.064, "Zr4": 2.295}, "bond_angles_degrees": [98.8, 124.2, 136.0], "iao_charge": -0.84}, {"atom": "Zr4", "bonds_angstrom": {"O208": 2.034, "O122": 2.058, "O200": 2.109, "O143": 2.245, "O113": 2.248, "O109": 2.277, "O262": 2.295}, "iao_charge": 1.67, "iao_charge_in_the_clean_stack": 1.66}, {"atom": "O248", "bonds_angstrom": {"O230": 1.429, "Si170": 1.894, "Zr5": 2.272}, "bond_angles_degrees": [92.4, 114.9, 120.2], "iao_charge": -0.43, "iao_charge_in_the_clean_stack": -0.85}, {"atom": "Hf9", "bonds_angstrom": {"O262": 2.064, "O123": 2.066, "O102": 2.163, "O112": 2.172, "O91": 2.178, "O188": 2.225, "O139": 2.387, "O230": 2.588}, "iao_charge": 1.61, "iao_charge_in_the_clean_stack": 1.64}], "new_bonds_angstrom": {"Zr4–O262": 2.29, "Zr5–O248": 2.27, "Hf9–O262": 2.06, "Si170–O262": 1.67, "O230–O248": 1.43}, "broken_bonds_angstrom": {"Zr4–O248": 4.62, "Hf9–O248": 3.19}, "largest_move_of_a_host_atom_angstrom": {"within 5 Å": 2.56, "beyond": 0.13}, "included_correction_for_periodic_images_eV": 0.0, "near_atoms_angstrom": {"O262": [0.0, 0.0, 0.0], "Si170": [-1.34, -0.03, -1.01], "Hf9": [1.18, -1.41, 0.94], "Zr4": [0.0, 2.24, 0.52], "O200": [-1.74, 1.56, -0.46], "O248": [-1.18, -1.91, -1.15], "O230": [0.16, -2.4, -1.22], "O91": [0.6, -0.17, 2.64], "O208": [0.94, 2.22, -1.29], "O249": [-2.78, -0.52, -0.31], "O188": [2.73, -0.74, -0.5], "O123": [-0.53, -2.45, 1.46], "O142": [-1.3, 0.12, -2.62], "O113": [-1.45, 1.55, 2.09], "O122": [1.85, 2.04, 1.4], "Zr5": [-2.42, -2.25, 0.72], "Hf6": [-3.2, 1.08, 1.02], "O112": [2.91, -0.78, 2.09], "O139": [2.35, -3.17, -0.16], "O143": [-0.54, 4.02, -0.74], "O102": [1.73, -2.95, 2.36], "O109": [-0.39, 3.87, 2.06]}}, "change of HSE06's formation energy in a cell of twice the area, eV": 0.01, "higher_forms_without_the_electronic_search": {"r²SCAN": [{"eV_higher": 0.42, "net_spin_moment_mu_B": 0, "new_bonds_angstrom": {"Zr4–O262": 2.3, "Zr5–O248": 2.18, "Hf9–O262": 2.19, "O91–O262": 1.46}, "broken_bonds_angstrom": {"Zr4–O248": 3.64, "Hf9–O91": 3.09, "Hf9–O112": 3.18}}, {"eV_higher": 0.46, "net_spin_moment_mu_B": 0, "new_bonds_angstrom": {"Zr4–O262": 2.16, "Zr5–O248": 2.59, "Hf9–O262": 2.06, "Si170–O262": 1.67, "O230–O248": 1.45}, "broken_bonds_angstrom": {"Zr4–O248": 4.4, "Hf9–O230": 3.3}}, {"eV_higher": 0.53, "net_spin_moment_mu_B": 0, "new_bonds_angstrom": {"Zr3–O262": 2.23, "Zr4–O262": 2.46, "Hf8–O262": 2.15, "O136–O262": 1.48}}, {"eV_higher": 0.58, "net_spin_moment_mu_B": 0, "new_bonds_angstrom": {"Zr4–O262": 2.13, "Hf9–O262": 2.05, "Si153–O248": 1.66, "Si170–O230": 1.88, "Si170–O262": 1.69, "O230–O248": 1.44}, "broken_bonds_angstrom": {"Zr4–O248": 5.55, "Hf9–O248": 3.43, "Si153–O230": 2.76, "Si170–O248": 2.88}}, {"eV_higher": 0.78, "net_spin_moment_mu_B": 0, "new_bonds_angstrom": {"Zr2–O262": 2.21, "Hf9–O262": 2.18, "O188–O262": 1.47}, "broken_bonds_angstrom": {"Zr2–O188": 3.13, "Hf9–O188": 3.07}}, {"eV_higher": 1.15, "net_spin_moment_mu_B": 0, "new_bonds_angstrom": {"Zr4–O262": 2.18, "Hf8–O262": 2.19, "O122–O262": 1.47}}, {"eV_higher": 1.25, "net_spin_moment_mu_B": 0, "new_bonds_angstrom": {"Zr2–O262": 2.78, "Zr4–O262": 2.17, "Zr13–O262": 2.24, "O122–O262": 1.46}}, {"eV_higher": 1.41, "net_spin_moment_mu_B": 0, "new_bonds_angstrom": {"Zr2–O262": 2.1, "O188–O262": 1.47}, "broken_bonds_angstrom": {"Zr2–O188": 2.97}}, {"eV_higher": 1.45, "net_spin_moment_mu_B": 0, "new_bonds_angstrom": {"Hf8–O262": 2.14, "O208–O262": 1.46}}, {"eV_higher": 1.77, "net_spin_moment_mu_B": 2, "new_bonds_angstrom": {"Zr4–O262": 2.09, "Zr5–O248": 2.19, "Hf9–O262": 1.95}, "broken_bonds_angstrom": {"Zr4–O248": 3.85, "Hf9–O91": 2.91}}]}}, {"charge": "−1", "formation_energy_eV": {"HSE06": 3.92, "HISS": 4.56, "r²SCAN": 2.76}, "in_HSE06": {"net_spin_moment_mu_B": 1, "atoms": [{"atom": "O262", "bonds_angstrom": {"Si170": 1.706, "Hf9": 2.044, "Zr4": 2.241}, "bond_angles_degrees": [101.0, 126.8, 131.6], "iao_charge": -0.82}, {"atom": "O248", "bonds_angstrom": {"Si170": 1.761, "Zr5": 2.125}, "bond_angles_degrees": [97.8], "iao_charge": -0.58, "iao_charge_in_the_clean_stack": -0.85}, {"atom": "O230", "bonds_angstrom": {"Si153": 1.627, "Hf9": 2.169}, "bond_angles_degrees": [137.7], "iao_charge": -0.77, "iao_charge_in_the_clean_stack": -0.9}, {"atom": "Zr4", "bonds_angstrom": {"O208": 2.038, "O122": 2.068, "O200": 2.095, "O262": 2.241, "O143": 2.248, "O113": 2.272, "O109": 2.291}, "iao_charge": 1.66, "iao_charge_in_the_clean_stack": 1.66}, {"atom": "Hf9", "bonds_angstrom": {"O262": 2.044, "O123": 2.077, "O188": 2.165, "O230": 2.169, "O102": 2.183, "O91": 2.247, "O112": 2.269}, "iao_charge": 1.63, "iao_charge_in_the_clean_stack": 1.64}, {"atom": "O139", "bonds_angstrom": {"Si158": 1.59, "Zr3": 2.027}, "bond_angles_degrees": [164.8], "iao_charge": -0.89, "iao_charge_in_the_clean_stack": -0.88}], "new_bonds_angstrom": {"Zr4–O262": 2.24, "Zr5–O248": 2.13, "Hf9–O262": 2.04, "Si170–O262": 1.71}, "broken_bonds_angstrom": {"Zr4–O248": 4.54, "Hf9–O139": 2.99, "Hf9–O248": 3.17}, "largest_move_of_a_host_atom_angstrom": {"within 5 Å": 2.55, "beyond": 0.17}, "hirshfeld_spins": {"O248": 0.6, "O230": 0.27}, "hyperfine_couplings_MHz": [{"atom": "O248", "isotope": "O-17", "isotropic": -109.2, "principal_values": [-322.7, -2.9, -1.8]}, {"atom": "O230", "isotope": "O-17", "isotropic": -103.2, "principal_values": [-202.3, -54.0, -53.2]}, {"atom": "O249", "isotope": "O-17", "isotropic": -26.7, "principal_values": [-48.5, -16.0, -15.6]}, {"atom": "Si170", "isotope": "Si-29", "isotropic": 22.6, "principal_values": [20.1, 23.6, 23.9]}], "localised_orbitals": [{"eV": 4.34, "spin": "down", "filling": 0.0, "share_on_the_near_atoms": 0.92, "largest_shares": {"O248": 0.53, "O230": 0.24}}], "included_correction_for_periodic_images_eV": 0.06, "near_atoms_angstrom": {"O262": [-0.08, 0.06, 0.0], "Si170": [-1.44, -0.02, -1.02], "Hf9": [1.07, -1.41, 0.84], "Zr4": [-0.02, 2.25, 0.49], "O200": [-1.79, 1.61, -0.45], "O248": [-1.39, -1.77, -1.12], "O230": [0.58, -2.44, -1.01], "O91": [0.55, -0.17, 2.64], "O208": [0.93, 2.22, -1.31], "O123": [-0.61, -2.43, 1.51], "O188": [2.74, -0.93, -0.46], "O142": [-1.39, 0.2, -2.63], "O249": [-2.94, -0.42, -0.3], "O113": [-1.46, 1.57, 2.11], "O122": [1.82, 2.0, 1.4], "Zr5": [-2.46, -2.2, 0.67], "Hf6": [-3.22, 1.13, 1.04], "O112": [2.85, -0.76, 2.09], "O102": [1.74, -2.96, 2.23], "O143": [-0.53, 4.04, -0.77], "Si158": [3.46, -2.29, -0.96], "Si153": [0.51, -3.97, -1.55], "O109": [-0.38, 3.88, 2.05], "O139": [2.78, -3.57, -0.31], "Zr3": [2.25, -5.1, 0.92]}}, "change of HSE06's formation energy in a cell of twice the area, eV": -0.02, "higher_forms_without_the_electronic_search": {"HSE06": [{"eV_higher": 0.04, "net_spin_moment_mu_B": 1, "new_bonds_angstrom": {"Zr4–O262": 2.09, "Zr5–O248": 2.11, "Hf9–O262": 2.03}, "broken_bonds_angstrom": {"Zr4–O248": 3.74, "Hf9–O91": 3.2, "Hf9–O112": 3.15}}], "r²SCAN": [{"eV_higher": 0.03, "net_spin_moment_mu_B": 1, "new_bonds_angstrom": {"Zr4–O262": 2.09, "Zr5–O248": 2.12, "Hf9–O262": 2.02}, "broken_bonds_angstrom": {"Zr4–O248": 3.74, "Hf9–O91": 3.23, "Hf9–O112": 3.16}}, {"eV_higher": 0.6, "net_spin_moment_mu_B": 1, "new_bonds_angstrom": {"Zr2–O262": 2.55, "Zr4–O262": 2.17, "Zr13–O262": 2.25, "Hf19–O122": 2.4}}]}}, {"charge": "−2", "formation_energy_eV": {"HSE06": 5.39, "HISS": 6.54, "r²SCAN": 3.64}, "in_HSE06": {"net_spin_moment_mu_B": 0, "atoms": [{"atom": "O262", "bonds_angstrom": {"Si170": 1.632, "Hf9": 2.077, "Zr4": 2.296}, "bond_angles_degrees": [93.3, 132.6, 133.4], "iao_charge": -0.84}, {"atom": "Zr2", "bonds_angstrom": {"O261": 2.03, "O124": 2.047, "O112": 2.125, "O249": 2.161, "O201": 2.181, "O110": 2.267, "O188": 2.271}, "iao_charge": 1.65, "iao_charge_in_the_clean_stack": 1.65}, {"atom": "O99", "bonds_angstrom": {"Hf18": 2.016, "Hf7": 2.106, "Zr11": 2.216}, "bond_angles_degrees": [103.7, 123.9, 131.7], "iao_charge": -0.8, "iao_charge_in_the_clean_stack": -0.82}, {"atom": "Zr4", "bonds_angstrom": {"O122": 2.027, "O208": 2.059, "O113": 2.186, "O109": 2.195, "O200": 2.2, "O143": 2.275, "O262": 2.296}, "iao_charge": 1.66, "iao_charge_in_the_clean_stack": 1.66}, {"atom": "O248", "bonds_angstrom": {"Si170": 1.625, "Zr5": 2.018, "Hf6": 2.294}, "bond_angles_degrees": [97.4, 106.1, 130.1], "iao_charge": -0.82, "iao_charge_in_the_clean_stack": -0.85}, {"atom": "Zr5", "bonds_angstrom": {"O123": 1.998, "O248": 2.018, "O116": 2.04, "O203": 2.043, "O144": 2.086, "O104": 2.198}, "iao_charge": 1.61, "iao_charge_in_the_clean_stack": 1.63}, {"atom": "O249", "bonds_angstrom": {"Si174": 1.706, "Hf6": 2.13, "Zr2": 2.161}, "bond_angles_degrees": [99.0, 103.1, 108.1], "iao_charge": -0.84, "iao_charge_in_the_clean_stack": -0.83}, {"atom": "Hf9", "bonds_angstrom": {"O123": 2.064, "O262": 2.077, "O230": 2.158, "O102": 2.205, "O188": 2.24, "O139": 2.31, "O112": 2.327, "O91": 2.465}, "iao_charge": 1.64, "iao_charge_in_the_clean_stack": 1.64}], "new_bonds_angstrom": {"Zr2–O249": 2.16, "Zr4–O262": 2.3, "Zr5–O248": 2.02, "Hf6–O248": 2.29, "Hf9–O262": 2.08, "Si170–O262": 1.63, "Si174–O249": 1.71}, "broken_bonds_angstrom": {"Zr2–O99": 3.24, "Zr4–O248": 3.98, "Zr5–O249": 4.24, "Hf9–O248": 3.89, "Si170–O249": 3.9}, "largest_move_of_a_host_atom_angstrom": {"within 5 Å": 2.62, "beyond": 2.85}, "included_correction_for_periodic_images_eV": 0.16, "near_atoms_angstrom": {"O262": [0.06, 0.03, 0.02], "Si170": [-1.26, 0.13, -0.93], "Hf9": [1.2, -1.56, 0.71], "Zr4": [-0.02, 2.25, 0.6], "O200": [-1.83, 1.58, -0.46], "O248": [-2.47, -0.75, -0.3], "O230": [0.29, -2.39, -1.06], "O208": [0.86, 2.17, -1.26], "O91": [0.62, -0.15, 2.64], "O142": [-1.14, -0.02, -2.53], "O123": [-0.5, -2.4, 1.53], "O113": [-1.48, 1.54, 2.06], "O188": [2.81, -0.8, -0.65], "O122": [1.83, 2.11, 1.41], "Zr5": [-2.4, -2.34, 0.94], "O104": [-2.72, -0.67, 2.33], "O112": [2.99, -0.8, 1.98], "Hf6": [-3.49, 0.93, 0.87], "O139": [2.53, -3.25, -0.14], "O143": [-0.57, 4.02, -0.72], "O102": [1.76, -2.99, 2.3], "O109": [-0.38, 3.83, 2.08], "O261": [4.11, 1.68, -0.32], "Zr2": [4.5, -0.05, 0.68], "O203": [-2.03, -4.07, -0.07], "O144": [-4.02, -2.89, -0.26], "O110": [4.15, 1.5, 2.29], "O249": [-5.1, 0.61, -0.47], "O201": [4.83, -2.07, -0.07], "O124": [-5.04, -0.36, 1.66], "Hf18": [3.24, -2.28, 3.57], "O116": [-3.82, -2.97, 2.27], "Zr11": [-4.49, -1.22, 3.41], "Si174": [-5.62, 2.19, -0.85], "O99": [5.08, -2.45, 2.78], "Hf7": [-5.51, -3.48, 1.09]}}, "change of HSE06's formation energy in a cell of twice the area, eV": -0.06, "higher_forms_without_the_electronic_search": {"r²SCAN": [{"eV_higher": 0.42, "net_spin_moment_mu_B": 0, "new_bonds_angstrom": {"Zr4–O262": 1.93, "Zr5–O248": 2.12, "Hf9–O262": 1.92}, "broken_bonds_angstrom": {"Zr4–O248": 3.79, "Hf9–O91": 3.48, "Hf9–O102": 3.08, "Hf9–O112": 3.27}}, {"eV_higher": 0.61, "net_spin_moment_mu_B": 0, "new_bonds_angstrom": {"Zr4–O262": 2.18, "Zr5–O248": 2.08, "Hf9–O262": 2.04, "Si170–O262": 1.75}, "broken_bonds_angstrom": {"Zr4–O248": 4.34, "Hf9–O91": 3.49, "Hf9–O102": 3.22, "Hf9–O112": 3.43}}, {"eV_higher": 0.69, "net_spin_moment_mu_B": 0, "new_bonds_angstrom": {"Zr2–O262": 2.61, "Zr4–O262": 2.11, "Hf9–O262": 2.21, "Zr13–O262": 2.11, "Hf19–O122": 2.25}, "broken_bonds_angstrom": {"Zr2–O99": 3.19}}, {"eV_higher": 1.19, "net_spin_moment_mu_B": 0, "new_bonds_angstrom": {"Zr4–O262": 2.23, "Zr5–O248": 1.95, "Hf9–O262": 2.03, "Si170–O262": 1.77}, "broken_bonds_angstrom": {"Zr4–O248": 4.49, "Hf9–O139": 3.31, "Hf9–O248": 3.13}}]}}], "agreement_of_the_functionals": {"formation_energies_of_one_sign": "5 of 5"}, "run_times": ["r²SCAN relaxation in our DFT code, 31 runs (261 to 262 atoms): 148 to 2,786 s each on 16 vCPUs (AMD EPYC, AMD EPYC 9755, Intel Xeon, Intel Xeon 6975P-C).", "search of the defect's forms with the learned potential PET-MAD, 2 runs (262 atoms): 375 to 410 s each on 16 vCPUs (Intel Xeon).", "r²SCAN single point with a search for lower states in our DFT code (261 atoms): 239 s on 16 vCPUs (AMD EPYC).", "r²SCAN rough single points on the proposed forms in our DFT code, 5 runs (262 atoms): 185 to 274 s each on 16 vCPUs (Intel Xeon, Intel Xeon 6975P-C).", "r²SCAN relaxation in our DFT code, 20 runs (261 to 262 atoms): 15 to 41 s each on one H100.", "relaxations with a learned potential, and not DFT, 10 runs (262 atoms): 10 to 23 s each on one shared H100.", "r²SCAN single point with a search for lower states in our DFT code, 6 runs (262 atoms): 17 to 21 s each on one H100.", "HSE06 relaxation in our DFT code (261 atoms): 552 s on 16 vCPUs (AMD EPYC).", "HSE06 single point with a search for lower states in our DFT code (261 atoms): 51 s on one H200.", "HSE06 relaxation in our DFT code, 11 runs (262 to 523 atoms): 21 to 172 s each on one H100.", "HSE06 single point with a search for lower states in our DFT code, 9 runs (262 atoms): 52 to 223 s each on one H100.", "HISS single point with a search for lower states in our DFT code, 6 runs (261 to 262 atoms): 71 to 79 s each on one H100.", "TASK single point with a search for lower states in our DFT code, 5 runs (262 atoms): 16 to 22 s each on one H100.", "TASK single point with a search for lower states in our DFT code (261 atoms): 261 s on 16 vCPUs (AMD EPYC).", "HSE06 relaxation in our DFT code (522 atoms): 51 s on one H200."]}